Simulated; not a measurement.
{"material": "amorphous Si₁O₀.₈N₀.₈ on monolayer WS₂", "family": "amorphous insulators on monolayer channels", "design": {"channel": "WS2", "host": "Si", "guest": null, "share": 0.5, "nitrogen": 0.5}, "what": "one periodic stack of amorphous Si₁O₀.₈N₀.₈ and monolayer WS₂, with two interfaces", "formula": "W12H8N44O44S24Si53", "method": "A stack is periodic, with one perfect trigonal prismatic sheet of 12 formula units between the two faces of a film of the insulator. The film was melted and quenched alone by the learned potential PET-MAD, with every mass set to 25 u, and four hydrogens on each face, which extra anions balance (two H₂O in an oxide). Restraints kept it within 21 Å, the anions apart, and each hydrogen on an anion near its face. That potential, with D3's dispersion, laid the sheet on the film and set the stack's height. Then r²SCAN+rVV10 relaxed its atoms for up to about eight steps at Γ, and r²SCAN at one other k-point lined up the sheet and the film's middle by the potentials at their atoms. The insulator's edges are medians over 5 cells of the glass alone, which PET-MAD quenched and r²SCAN relaxed. They are from PBE0 with 1/ε∞ of exact exchange, in one snapshot of PET-MAD's zero-point and 300 K vibrations. The sheet is cut from the 2H crystal, as r²SCAN+rVV10 relaxes that. Its edges are the free sheet's in HSE06, each moved as spin–orbit coupling moves r²SCAN's. The code is our DFT code, but for the crystal, the spin–orbit shifts and the glass's ε∞, which are VASP's.", "check_against_measurements": {"summary": "This method failed its check, against 20 barriers for holes by photoemission on MoS₂ and WS₂ of one or more layers. A change of insulator was 1.31 eV off (root mean square), where 0.5 was allowed and predicting no change gives 1.28. The values were 1.0 eV off, and the worst, one each of TiO₂ and ZnO, 2.5 eV. Three changes of channel on silica were 0.95 eV off, against 0.57. Six conduction edges by internal photoemission were from 0.4 eV too low to 1.4 eV too high. These figures are from before hydrogen was tethered to the anions in the melt. The channel's gap, which the barrier for electrons subtracts, is unchecked, as are the density, the permittivity and the bonds.", "properties": {}}, "caveats": ["The barriers rest on the dipoles of the film's faces, which the potential and the assumed amount of hydrogen set, and the standard errors leave that out. The potential feels no long-range field, and nothing keeps a film unpolarised. So a stack's barriers are for the film's middle, between faces whose own can differ by 2 eV. An insulator that is grown on a sheet may meet it quite differently, and its screening of the sheet's gap isn't included.", "A stack has a gap if r²SCAN gives it over 0.3 eV at its one k-point. The others are averaged in, and the mean is unsound if they are the majority.", "By our own rule, a cell is partly crystallised if its cations' strongest Bragg peak is over half a perfect crystal's. Glassy ones have 0.15 to 0.4 of it, and some lie between.", "The hybrid's gaps of these glasses can miss those of real films by about 2 eV either way. Silica's is 9.9 eV against a measured 8.9 (Afanas'ev and Stesmans, 2000).", "The quick quench leaves defects in some films, such as molecules of water, or silicon with under four anions."], "against_photoemission": "This very pair wasn't compared. In the check's SiO₂ on monolayer WS₂, the barrier for holes is 0.97 eV above one group's measured value. In the check's SiO₂ on multilayer WS₂, the insulator's conduction edge over the channel's valence edge is 0.59 eV above one group's measured value, and the barrier for holes is 0.85 eV above one group's measured value. Nitrogen moves the valence edge, and this design may miss by another amount.", "this_stack": {"electron_barrier_ev": 2.827, "hole_barrier_ev": 1.511, "r2scan_gap_at_one_k_point_ev": 0.844}, "mean_of_all_stacks": {"electron_barrier_ev": 2.392, "hole_barrier_ev": 1.946, "percent_with_a_gap": 81.25}, "partly_crystallised": false, "strongest_bragg_peak_of_the_cations": 0.197, "closest_pair_across_without_hydrogen": {"atoms": "S–N", "angstrom": 3.32}, "hydrogens_on_no_anion": 0, "oxygens_with_two_or_more_hydrogens": 0, "silicons_with_under_four_anions": 6, "quench_ps": 13.8, "structure_from_learned_potential": {"lattice_angstrom": [[10.97, 0.0, 0.0], [-5.485, 9.5, 0.0], [0.0, 0.0, 28.519]], "sites_fractional": [["W", 0.1728, 0.6666, 0.0576], ["S", 0.8395, 0.3338, 0.0026], ["S", 0.8394, 0.3336, 0.1122], ["W", 0.3393, 0.0, 0.0573], ["S", 0.0063, 0.667, 0.0029], ["S", 0.0062, 0.6671, 0.1124], ["W", 0.1728, 0.1665, 0.057], ["S", 0.8396, 0.8335, 0.0029], ["S", 0.8395, 0.834, 0.1125], ["W", 0.3397, 0.5007, 0.0569], ["S", 0.0059, 0.1668, 0.0025], ["S", 0.0063, 0.1672, 0.1118], ["W", 0.5061, 0.8335, 0.0575], ["S", 0.1724, 0.5002, 0.0025], ["S", 0.1733, 0.4998, 0.1122], ["W", 0.5072, 0.3337, 0.0567], ["S", 0.1728, 0.9994, 0.0026], ["S", 0.1732, 0.0012, 0.1122], ["W", 0.6729, 0.6672, 0.0576], ["S", 0.3396, 0.3332, 0.0023], ["S", 0.3417, 0.3349, 0.1105], ["W", 0.8393, 1.0, 0.0575], ["S", 0.5068, 0.6675, 0.0025], ["S", 0.5056, 0.6667, 0.1123], ["W", 0.6727, 0.1669, 0.0573], ["S", 0.3392, 0.833, 0.0027], ["S", 0.3394, 0.8338, 0.1123], ["W", 0.8394, 0.5002, 0.0575], ["S", 0.5059, 0.1661, 0.0023], ["S", 0.5059, 0.1675, 0.1119], ["W", 0.006, 0.8338, 0.0576], ["S", 0.6739, 0.5014, 0.0025], ["S", 0.6723, 0.5001, 0.1122], ["W", 0.0062, 0.3337, 0.0573], ["S", 0.6729, 0.0002, 0.0027], ["S", 0.6728, 0.0008, 0.1122], ["Si", 0.3868, 0.5456, 0.4201], ["O", 0.1685, 0.8133, 0.7011], ["Si", 0.2513, 0.4623, 0.3482], ["Si", 0.5775, 0.2019, 0.4768], ["Si", 0.9701, 0.3889, 0.4037], ["Si", 0.8688, 0.4707, 0.4809], ["O", 0.3682, 0.3535, 0.7465], ["N", 0.301, 0.6493, 0.3276], ["O", 0.5762, 0.1071, 0.6283], ["N", 0.4656, 0.6581, 0.5346], ["Si", 0.232, 0.2899, 0.584], ["Si", 0.8397, 0.4823, 0.3281], ["O", 0.7613, 0.0762, 0.3868], ["Si", 0.9622, 0.7728, 0.7909], ["N", 0.1289, 0.3645, 0.5856], ["O", 0.1867, 0.0921, 0.2836], ["O", 0.9781, 0.5156, 0.4363], ["N", 0.9286, 0.9383, 0.8924], ["N", 0.7725, 0.6515, 0.4471], ["N", 0.8065, 0.6068, 0.3476], ["N", 0.004, 0.2423, 0.6764], ["Si", 0.861, 0.0631, 0.2823], ["O", 0.3537, 0.3854, 0.5474], ["O", 0.8985, 0.0066, 0.3293], ["Si", 0.8693, 0.8378, 0.6255], ["N", 0.0252, 0.9073, 0.7551], ["Si", 0.7406, 0.1787, 0.3492], ["N", 0.4521, 0.0809, 0.4399], ["N", 0.2945, 0.4898, 0.822], ["O", 0.3893, 0.7904, 0.7118], ["O", 0.0973, 0.4092, 0.3699], ["O", 0.0046, 0.1739, 0.2581], ["Si", 0.3714, 0.902, 0.4525], ["Si", 0.5726, 0.8325, 0.5173], ["N", 0.8319, 0.2033, 0.5988], ["N", 0.7022, 0.3805, 0.5972], ["Si", 0.8405, 0.3573, 0.5795], ["Si", 0.819, 0.8217, 0.4646], ["Si", 0.2012, 0.5757, 0.8194], ["N", 0.1821, 0.1226, 0.5537], ["N", 0.4785, 0.4921, 0.4576], ["Si", 0.1493, 0.5332, 0.5926], ["N", 0.6312, 0.9584, 0.5593], ["O", 0.7305, 0.7884, 0.6575], ["O", 0.0018, 0.8743, 0.6571], ["N", 0.8827, 0.3624, 0.5201], ["Si", 0.8119, 0.6983, 0.3911], ["Si", 0.2415, 0.8492, 0.8351], ["N", 0.4363, 0.8224, 0.4858], ["N", 0.2662, 0.3792, 0.2971], ["N", 0.2812, 0.2675, 0.8388], ["N", 0.5058, 0.3872, 0.2388], ["O", 0.0288, 0.4759, 0.8285], ["Si", 0.2641, 0.3426, 0.7888], ["Si", 0.8598, 0.2141, 0.4909], ["N", 0.9087, 0.1106, 0.5192], ["O", 0.0059, 0.5785, 0.3092], ["O", 0.4617, 0.835, 0.6253], ["O", 0.2649, 0.7174, 0.8518], ["O", 0.2276, 0.0744, 0.6913], ["O", 0.4849, 0.8391, 0.2629], ["Si", 0.3331, 0.2012, 0.6594], ["N", 0.404, 0.1919, 0.6071], ["O", 0.4634, 0.6258, 0.6758], ["O", 0.4448, 0.1359, 0.2763], ["Si", 0.4431, 0.7553, 0.3726], ["O", 0.686, 0.1385, 0.4824], ["N", 0.7847, 0.7028, 0.8063], ["Si", 0.3681, 0.6711, 0.2681], ["N", 0.5026, 0.2794, 0.6841], ["O", 0.7733, 0.14, 0.2972], ["O", 0.6181, 0.3956, 0.7781], ["O", 0.0981, 0.8152, 0.5632], ["Si", 0.0986, 0.9162, 0.7045], ["N", 0.1675, 0.6132, 0.7626], ["O", 0.106, 0.2746, 0.7666], ["N", 0.6424, 0.5593, 0.7178], ["N", 0.8419, 0.8651, 0.4047], ["Si", 0.012, 0.294, 0.7283], ["Si", 0.2276, 0.8139, 0.5377], ["O", 0.3132, 0.0537, 0.3561], ["Si", 0.3149, 0.4098, 0.8743], ["N", 0.9823, 0.4646, 0.6133], ["O", 0.9437, 0.2677, 0.4413], ["Si", 0.9434, 0.746, 0.5411], ["N", 0.3885, 0.8676, 0.3931], ["Si", 0.2555, 0.779, 0.739], ["Si", 0.6098, 0.629, 0.6701], ["Si", 0.4384, 0.0427, 0.382], ["N", 0.3648, 0.9602, 0.5619], ["N", 0.6123, 0.8296, 0.3435], ["Si", 0.3255, 0.651, 0.5048], ["O", 0.9194, 0.3589, 0.7475], ["N", 0.5001, 0.6282, 0.2708], ["Si", 0.5056, 0.9706, 0.5942], ["N", 0.8999, 0.9785, 0.5906], ["Si", 0.5658, 0.2509, 0.6307], ["O", 0.2704, 0.5443, 0.4596], ["O", 0.2157, 0.8576, 0.2933], ["Si", 0.473, 0.5145, 0.5201], ["N", 0.8349, 0.6979, 0.5879], ["O", 0.2203, 0.8438, 0.4802], ["Si", 0.5257, 0.3845, 0.7309], ["Si", 0.0042, 0.0313, 0.5391], ["N", 0.8393, 0.3515, 0.3639], ["N", 0.6288, 0.5239, 0.5287], ["Si", 0.7354, 0.5655, 0.7684], ["Si", 0.4476, 0.4555, 0.2814], ["Si", 0.6388, 0.5004, 0.4695], ["Si", 0.6914, 0.5315, 0.5846], ["Si", 0.9894, 0.511, 0.7756], ["O", 0.5835, 0.5297, 0.6236], ["N", 0.2221, 0.2626, 0.207], ["Si", 0.9902, 0.3061, 0.6263], ["O", 0.7539, 0.9142, 0.2557], ["Si", 0.8068, 0.0568, 0.5716], ["O", 0.0731, 0.7933, 0.8342], ["O", 0.5034, 0.3845, 0.3217], ["Si", 0.2884, 0.0323, 0.2999], ["Si", 0.1656, 0.6889, 0.296], ["Si", 0.5532, 0.308, 0.2811], ["N", 0.2073, 0.6474, 0.5442], ["N", 0.3313, 0.9953, 0.8691], ["O", 0.6931, 0.8446, 0.4821], ["O", 0.7229, 0.3755, 0.2885], ["N", 0.6892, 0.3778, 0.4612], ["O", 0.9128, 0.6084, 0.512], ["O", 0.5776, 0.1347, 0.3516], ["O", 0.4739, 0.2031, 0.5181], ["Si", 0.3447, 0.112, 0.556], ["Si", 0.7767, 0.9432, 0.3693], ["Si", 0.3877, 0.7141, 0.6636], ["O", 0.2398, 0.6072, 0.6396], ["O", 0.2635, 0.2921, 0.6402], ["N", 0.9487, 0.8778, 0.5055], ["N", 0.2121, 0.6339, 0.2456], ["Si", 0.1711, 0.2244, 0.2632], ["N", 0.9049, 0.599, 0.7667], ["N", 0.0391, 0.0125, 0.8998], ["O", 0.3089, 0.8916, 0.7824], ["Si", 0.6087, 0.8095, 0.2829], ["H", 0.3047, 0.2578, 0.1941], ["H", 0.1887, 0.6457, 0.2122], ["H", 0.5224, 0.4065, 0.2043], ["H", 0.1453, 0.2328, 0.1826], ["H", 0.331, 0.9851, 0.9042], ["H", 0.4297, 0.0642, 0.858], ["H", 0.7375, 0.7608, 0.8098], ["H", 0.2818, 0.1777, 0.8465]]}, "structure_after_r2scan": {"lattice_angstrom": [[10.97, 0.0, 0.0], [-5.485, 9.5, 0.0], [0.0, 0.0, 28.519]], "sites_fractional": [["W", 0.2047, 0.6575, 0.0479], ["S", 0.8714, 0.3244, 0.9928], ["S", 0.8713, 0.3241, 0.1029], ["W", 0.3714, 0.9908, 0.0481], ["S", 0.038, 0.6577, 0.9929], ["S", 0.0381, 0.6574, 0.1031], ["W", 0.205, 0.1577, 0.048], ["S", 0.871, 0.8235, 0.9929], ["S", 0.8707, 0.8239, 0.103], ["W", 0.3712, 0.4907, 0.0475], ["S", 0.0384, 0.1581, 0.9929], ["S", 0.0373, 0.1573, 0.1026], ["W", 0.5378, 0.8239, 0.0478], ["S", 0.2043, 0.4913, 0.9926], ["S", 0.2051, 0.4908, 0.1029], ["W", 0.5384, 0.3239, 0.0478], ["S", 0.2045, 0.9906, 0.9933], ["S", 0.2046, 0.991, 0.1031], ["W", 0.7043, 0.6572, 0.0479], ["S", 0.3717, 0.3235, 0.9928], ["S", 0.3726, 0.3249, 0.1026], ["W", 0.8709, 0.9903, 0.0478], ["S", 0.5379, 0.6573, 0.9926], ["S", 0.5373, 0.6569, 0.1028], ["W", 0.7049, 0.1573, 0.0479], ["S", 0.371, 0.8243, 0.9928], ["S", 0.3715, 0.824, 0.103], ["W", 0.8716, 0.4909, 0.048], ["S", 0.5378, 0.1569, 0.9928], ["S", 0.5384, 0.1575, 0.103], ["W", 0.0376, 0.8239, 0.0481], ["S", 0.7051, 0.4909, 0.9928], ["S", 0.7045, 0.4907, 0.1029], ["W", 0.0381, 0.3247, 0.0478], ["S", 0.7045, 0.9905, 0.9927], ["S", 0.7045, 0.9904, 0.1029], ["Si", 0.3823, 0.5472, 0.4233], ["O", 0.1573, 0.8123, 0.7044], ["Si", 0.2459, 0.4652, 0.3496], ["Si", 0.5708, 0.204, 0.4792], ["Si", 0.9645, 0.3903, 0.4062], ["Si", 0.8626, 0.472, 0.4834], ["O", 0.3586, 0.3575, 0.7488], ["N", 0.2964, 0.6516, 0.3295], ["O", 0.5694, 0.1085, 0.631], ["N", 0.4594, 0.6605, 0.536], ["Si", 0.2245, 0.2914, 0.587], ["Si", 0.8356, 0.4852, 0.3304], ["O", 0.7577, 0.0784, 0.3885], ["Si", 0.9502, 0.7743, 0.7943], ["N", 0.123, 0.3674, 0.5889], ["O", 0.1876, 0.0973, 0.2828], ["O", 0.9721, 0.5174, 0.4384], ["N", 0.8866, 0.0046, 0.8774], ["N", 0.7617, 0.6532, 0.4489], ["N", 0.8002, 0.608, 0.3497], ["N", 0.9978, 0.2438, 0.6794], ["Si", 0.8588, 0.0649, 0.284], ["O", 0.3463, 0.3863, 0.5502], ["O", 0.8965, 0.0098, 0.3312], ["Si", 0.8615, 0.8384, 0.6285], ["N", 0.0142, 0.9079, 0.7583], ["Si", 0.7374, 0.1807, 0.3508], ["N", 0.4468, 0.0846, 0.4414], ["N", 0.284, 0.491, 0.8257], ["O", 0.3801, 0.7927, 0.7151], ["O", 0.0938, 0.4102, 0.373], ["O", 0.0012, 0.1734, 0.2585], ["Si", 0.3652, 0.9056, 0.4546], ["Si", 0.5662, 0.835, 0.5191], ["N", 0.8247, 0.2045, 0.6018], ["N", 0.6932, 0.3808, 0.5998], ["Si", 0.8325, 0.358, 0.5822], ["Si", 0.8118, 0.8243, 0.4667], ["Si", 0.1899, 0.5765, 0.8228], ["N", 0.1746, 0.124, 0.5563], ["N", 0.4714, 0.492, 0.4602], ["Si", 0.1421, 0.5355, 0.5954], ["N", 0.6236, 0.9596, 0.5615], ["O", 0.7215, 0.7891, 0.6599], ["O", 0.9937, 0.8743, 0.66], ["N", 0.8765, 0.3643, 0.5226], ["Si", 0.8073, 0.701, 0.3933], ["Si", 0.2267, 0.8492, 0.8386], ["N", 0.4294, 0.8249, 0.4876], ["N", 0.2614, 0.3819, 0.2988], ["N", 0.2766, 0.2706, 0.8414], ["N", 0.4999, 0.389, 0.2407], ["O", 0.0175, 0.475, 0.8317], ["Si", 0.2551, 0.3446, 0.7918], ["Si", 0.8527, 0.2156, 0.4937], ["N", 0.9007, 0.1119, 0.5221], ["O", 0.0028, 0.5834, 0.3118], ["O", 0.456, 0.8367, 0.6284], ["O", 0.25, 0.7169, 0.8554], ["O", 0.218, 0.0745, 0.6946], ["O", 0.4837, 0.8434, 0.2654], ["Si", 0.3242, 0.2005, 0.6626], ["N", 0.396, 0.1921, 0.61], ["O", 0.4541, 0.6273, 0.6788], ["O", 0.4442, 0.1391, 0.2775], ["Si", 0.4395, 0.7581, 0.3755], ["O", 0.6787, 0.1399, 0.485], ["N", 0.7711, 0.7039, 0.8093], ["Si", 0.3652, 0.676, 0.2704], ["N", 0.4936, 0.2792, 0.6873], ["O", 0.771, 0.1421, 0.2987], ["O", 0.6064, 0.3968, 0.7814], ["O", 0.0898, 0.8159, 0.565], ["Si", 0.0884, 0.9162, 0.708], ["N", 0.1572, 0.6133, 0.766], ["O", 0.0959, 0.277, 0.7706], ["N", 0.633, 0.5596, 0.7204], ["N", 0.8409, 0.8699, 0.407], ["Si", 0.0031, 0.2949, 0.7313], ["Si", 0.2204, 0.8155, 0.5402], ["O", 0.3106, 0.0582, 0.357], ["Si", 0.3103, 0.4127, 0.8765], ["N", 0.9744, 0.466, 0.6158], ["O", 0.9362, 0.2685, 0.4437], ["Si", 0.9347, 0.7469, 0.5433], ["N", 0.3847, 0.8711, 0.3949], ["Si", 0.2449, 0.7791, 0.7423], ["Si", 0.6006, 0.6302, 0.673], ["Si", 0.4349, 0.0464, 0.3837], ["N", 0.3572, 0.9609, 0.5648], ["N", 0.6093, 0.83, 0.3461], ["Si", 0.3186, 0.6533, 0.5068], ["O", 0.9102, 0.3606, 0.7496], ["N", 0.4957, 0.6308, 0.2733], ["Si", 0.4987, 0.9716, 0.597], ["N", 0.8922, 0.9786, 0.5931], ["Si", 0.5576, 0.2514, 0.6339], ["O", 0.2643, 0.5468, 0.4611], ["O", 0.2132, 0.8615, 0.2946], ["Si", 0.4659, 0.5156, 0.5234], ["N", 0.8272, 0.6988, 0.5904], ["O", 0.2146, 0.8477, 0.4824], ["Si", 0.5154, 0.3853, 0.7339], ["Si", 0.9962, 0.0326, 0.5419], ["N", 0.8359, 0.3537, 0.3654], ["N", 0.6214, 0.5246, 0.5315], ["Si", 0.7245, 0.5664, 0.7716], ["Si", 0.4432, 0.4579, 0.2836], ["Si", 0.632, 0.5014, 0.4725], ["Si", 0.6834, 0.5325, 0.5878], ["Si", 0.9788, 0.511, 0.7786], ["O", 0.5748, 0.5312, 0.6263], ["N", 0.219, 0.2726, 0.2066], ["Si", 0.9826, 0.3082, 0.6296], ["O", 0.7517, 0.9146, 0.2579], ["Si", 0.7991, 0.0575, 0.5748], ["O", 0.0587, 0.7962, 0.8388], ["O", 0.4984, 0.3855, 0.3236], ["Si", 0.2872, 0.0367, 0.3009], ["Si", 0.1622, 0.6924, 0.2982], ["Si", 0.5505, 0.3114, 0.2829], ["N", 0.1996, 0.6484, 0.546], ["N", 0.3117, 0.994, 0.8736], ["O", 0.6857, 0.8488, 0.4829], ["O", 0.7203, 0.3801, 0.2898], ["N", 0.6832, 0.3797, 0.4637], ["O", 0.904, 0.6108, 0.5133], ["O", 0.5742, 0.1371, 0.3529], ["O", 0.4658, 0.2021, 0.5206], ["Si", 0.3368, 0.1128, 0.5591], ["Si", 0.7752, 0.9466, 0.3715], ["Si", 0.3793, 0.7167, 0.6669], ["O", 0.2312, 0.6121, 0.6423], ["O", 0.2567, 0.2928, 0.6431], ["N", 0.9401, 0.8789, 0.508], ["N", 0.2091, 0.6376, 0.2476], ["Si", 0.1691, 0.2286, 0.2631], ["N", 0.8938, 0.5992, 0.7712], ["N", 0.9859, 0.0085, 0.8857], ["O", 0.296, 0.8899, 0.7863], ["Si", 0.6063, 0.8115, 0.2854], ["H", 0.3057, 0.2774, 0.193], ["H", 0.1898, 0.6554, 0.2144], ["H", 0.5265, 0.4189, 0.2071], ["H", 0.1399, 0.238, 0.183], ["H", 0.2679, 0.9892, 0.9053], ["H", 0.4177, 0.0406, 0.8763], ["H", 0.7225, 0.7615, 0.8096], ["H", 0.2844, 0.1835, 0.8471]]}, "definitions": "The barrier for holes is the channel's valence edge less the insulator's, and that for electrons is the insulator's conduction edge less the channel's. By our own rule, the glass's valence edge passes over one filled level for every 20 anions, which in oxides usually puts it 0.2 to 0.7 eV under the highest, and with nitrogen can put it further. Its conduction edge passes over up to as many empty levels that are spread over fewer than ten atoms.", "run_times": ["r²SCAN and HSE06 on the channel in our DFT code, 2 runs (3 to 12 atoms): 22 to 28 s each on 16 vCPUs (AMD EPYC, Intel Xeon).", "melt, quench and vibrations of the glass with PET-MAD, 6 runs (125 atoms): 1,807 to 3,124 s each on 4 vCPUs (AMD EPYC).", "r²SCAN relaxation of the glass in our DFT code, 5 runs (125 atoms): 89 to 434 s each on 16 vCPUs (AMD EPYC).", "levels of the glass in our DFT code, once with HSE06 and twice with dielectric-dependent PBE0, 5 runs (125 atoms): 281 to 481 s each on 16 vCPUs (AMD EPYC, Intel Xeon).", "r²SCAN relaxation of the glass in our DFT code, with no result: 279 s on 16 vCPUs (AMD EPYC).", "melt and quench of the film with PET-MAD, 16 runs (149 atoms): 1,593 to 3,053 s each on 4 vCPUs (AMD EPYC, Intel Xeon).", "relaxation of the sheet on the film with PET-MAD and D3, 16 runs (185 atoms): 352 to 789 s each on 4 vCPUs (AMD EPYC, Intel Xeon).", "r²SCAN+rVV10 relaxation of the stack in our DFT code, 16 runs (185 atoms): 47 to 224 s each on 16 vCPUs (AMD EPYC, Intel Xeon)."]}